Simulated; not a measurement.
{"formula": "BaCuP2O7", "space_group": "P-1", "property": "shifts of the vibrations at Γ with pressure", "method": {"name": "harmonic modes at Γ, from force constants by displacements in r²SCAN, in cells with 2% less and more volume, with the shape and atoms relaxed, in the same magnetic order", "program": "The DFT code, with our own scripts for the modes and their slopes", "known_error": "We haven't tested a magnet's slopes against measurement, but in 14 insulators without moments, half of 62 measured slopes, all under 10 cm⁻¹ per GPa, were met within 0.4."}, "notes": ["A Grüneisen parameter is −d ln ν/d ln V, and a slope is that times the frequency over the bulk modulus, both at zero pressure and 0 K.", "In our tests, two codes' Grüneisen parameters differed by up to 0.15 for lines above 170 cm⁻¹, and mostly by up to 0.4 for those from 90 to 150, and none under 90 was compared. For a line near 90 cm⁻¹ that pressure softens fast, they were −5.9 and −4.4.", "Polar modes are taken at their transverse frequencies.", "The cell's angles change too, so the axes' changes needn't add up to the volume's.", "The remaining notes are on the crystal's structure and ground state.", "r²SCAN can choose the wrong magnetic order, or give one to a crystal that really has none."], "caution": "The crystal's structure or ground state is in some doubt; see the notes after the results.", "values": {"highest_mode_slope_cm-1_per_GPa": 3.8, "highest_mode_gruneisen_parameter": 0.18, "least_gruneisen_parameter_of_modes_from_50_cm-1": -1.0, "modes": [{"frequency_cm-1": 60, "symmetry": "Ag", "allowed_in": "Raman", "gruneisen_parameter": -1.0, "slope_cm-1_per_GPa": -1.1, "kinetic_energy_and_motion": "Ba 59%, O 21%"}, {"frequency_cm-1": 71, "symmetry": "Ag", "allowed_in": "Raman", "gruneisen_parameter": 1.9, "slope_cm-1_per_GPa": 2.4, "kinetic_energy_and_motion": "Ba 64%, O 17%"}, {"frequency_cm-1": 71, "symmetry": "Au", "allowed_in": "infrared", "gruneisen_parameter": -0.9, "slope_cm-1_per_GPa": -1.2, "kinetic_energy_and_motion": "Ba 44%, O 35%"}, {"frequency_cm-1": 91, "symmetry": "Ag", "allowed_in": "Raman", "gruneisen_parameter": 1.7, "slope_cm-1_per_GPa": 2.7, "kinetic_energy_and_motion": "Ba 40%, Cu 28%, O 21%"}, {"frequency_cm-1": 93, "symmetry": "Au", "allowed_in": "infrared", "gruneisen_parameter": 1.9, "slope_cm-1_per_GPa": 3.1, "kinetic_energy_and_motion": "Ba 54%, O 26%"}, {"frequency_cm-1": 104, "symmetry": "Ag", "allowed_in": "Raman", "gruneisen_parameter": 2.0, "slope_cm-1_per_GPa": 3.6, "kinetic_energy_and_motion": "O 37%, Cu 31%, Ba 23%"}, {"frequency_cm-1": 117, "symmetry": "Ag", "allowed_in": "Raman", "gruneisen_parameter": 2.0, "slope_cm-1_per_GPa": 4.1, "kinetic_energy_and_motion": "O 54%, Ba 26%, P 20%"}, {"frequency_cm-1": 118, "symmetry": "Ag", "allowed_in": "Raman", "gruneisen_parameter": 2.1, "slope_cm-1_per_GPa": 4.3, "kinetic_energy_and_motion": "Ba 35%, Cu 31%, O 25%"}, {"frequency_cm-1": 119, "symmetry": "Au", "allowed_in": "infrared", "gruneisen_parameter": 2.7, "slope_cm-1_per_GPa": 5.7, "kinetic_energy_and_motion": "O 44%, Cu 28%, Ba 15%"}, {"frequency_cm-1": 132, "symmetry": "Ag", "allowed_in": "Raman", "gruneisen_parameter": 3.3, "slope_cm-1_per_GPa": 7.6, "kinetic_energy_and_motion": "O 36%, Ba 29%, Cu 22%"}, {"frequency_cm-1": 134, "symmetry": "Au", "allowed_in": "infrared", "gruneisen_parameter": 0.9, "slope_cm-1_per_GPa": 2.2, "kinetic_energy_and_motion": "O 75%; turns P₂O₇ groups"}, {"frequency_cm-1": 141, "symmetry": "Ag", "allowed_in": "Raman", "gruneisen_parameter": 1.4, "slope_cm-1_per_GPa": 3.4, "kinetic_energy_and_motion": "O 79%; bends P₂O₇ groups"}, {"frequency_cm-1": 146, "symmetry": "Au", "allowed_in": "infrared", "gruneisen_parameter": 1.6, "slope_cm-1_per_GPa": 4.2, "kinetic_energy_and_motion": "Ba 49%, O 36%"}, {"frequency_cm-1": 160, "symmetry": "Au", "allowed_in": "infrared", "gruneisen_parameter": 1.6, "slope_cm-1_per_GPa": 4.6, "kinetic_energy_and_motion": "O 70%, Cu 17%; bends P₂O₇ groups"}, {"frequency_cm-1": 165, "symmetry": "Au", "allowed_in": "infrared", "gruneisen_parameter": 1.5, "slope_cm-1_per_GPa": 4.5, "kinetic_energy_and_motion": "O 46%, Cu 36%"}, {"frequency_cm-1": 171, "symmetry": "Ag", "allowed_in": "Raman", "gruneisen_parameter": 1.8, "slope_cm-1_per_GPa": 5.4, "kinetic_energy_and_motion": "O 77%; turns P₂O₇ groups"}, {"frequency_cm-1": 182, "symmetry": "Ag", "allowed_in": "Raman", "gruneisen_parameter": 0.99, "slope_cm-1_per_GPa": 3.2, "kinetic_energy_and_motion": "O 63%, P 24%"}, {"frequency_cm-1": 189, "symmetry": "Ag", "allowed_in": "Raman", "gruneisen_parameter": 1.6, "slope_cm-1_per_GPa": 5.4, "kinetic_energy_and_motion": "O 63%, P 19%"}, {"frequency_cm-1": 209, "symmetry": "Au", "allowed_in": "infrared", "gruneisen_parameter": 1.19, "slope_cm-1_per_GPa": 4.4, "kinetic_energy_and_motion": "O 74%, P 22%; turns P₂O₇ groups"}, {"frequency_cm-1": 232, "symmetry": "Au", "allowed_in": "infrared", "gruneisen_parameter": 0.57, "slope_cm-1_per_GPa": 2.3, "kinetic_energy_and_motion": "O 77%, Cu 20%; bends P₂O₇ groups"}, {"frequency_cm-1": 232, "symmetry": "Ag", "allowed_in": "Raman", "gruneisen_parameter": 0.59, "slope_cm-1_per_GPa": 2.4, "kinetic_energy_and_motion": "O 75%, Cu 20%; bends P₂O₇ groups"}, {"frequency_cm-1": 256, "symmetry": "Au", "allowed_in": "infrared", "gruneisen_parameter": 0.59, "slope_cm-1_per_GPa": 2.7, "kinetic_energy_and_motion": "O 44%, Cu 39%, P 16%"}, {"frequency_cm-1": 261, "symmetry": "Ag", "allowed_in": "Raman", "gruneisen_parameter": 0.51, "slope_cm-1_per_GPa": 2.4, "kinetic_energy_and_motion": "O 42%, Cu 42%"}, {"frequency_cm-1": 277, "symmetry": "Ag", "allowed_in": "Raman", "gruneisen_parameter": 0.35, "slope_cm-1_per_GPa": 1.7, "kinetic_energy_and_motion": "O 91%; bends P₂O₇ groups"}, {"frequency_cm-1": 291, "symmetry": "Au", "allowed_in": "infrared", "gruneisen_parameter": 0.67, "slope_cm-1_per_GPa": 3.4, "kinetic_energy_and_motion": "O 88%; bends P₂O₇ groups"}, {"frequency_cm-1": 307, "symmetry": "Au", "allowed_in": "infrared", "gruneisen_parameter": 1.0, "slope_cm-1_per_GPa": 5.4, "kinetic_energy_and_motion": "O 63%, Cu 35%"}, {"frequency_cm-1": 319, "symmetry": "Ag", "allowed_in": "Raman", "gruneisen_parameter": 0.83, "slope_cm-1_per_GPa": 4.7, "kinetic_energy_and_motion": "O 63%, Cu 32%"}, {"frequency_cm-1": 344, "symmetry": "Au", "allowed_in": "infrared", "gruneisen_parameter": 0.38, "slope_cm-1_per_GPa": 2.3, "kinetic_energy_and_motion": "O 78%; bends P₂O₇ groups"}, {"frequency_cm-1": 345, "symmetry": "Ag", "allowed_in": "Raman", "gruneisen_parameter": 0.57, "slope_cm-1_per_GPa": 3.4, "kinetic_energy_and_motion": "O 82%; bends P₂O₇ groups"}, {"frequency_cm-1": 353, "symmetry": "Ag", "allowed_in": "Raman", "gruneisen_parameter": 0.5, "slope_cm-1_per_GPa": 3.1, "kinetic_energy_and_motion": "O 76%; bends P₂O₇ groups"}, {"frequency_cm-1": 361, "symmetry": "Au", "allowed_in": "infrared", "gruneisen_parameter": 0.58, "slope_cm-1_per_GPa": 3.7, "kinetic_energy_and_motion": "O 79%, P 16%; bends P₂O₇ groups"}, {"frequency_cm-1": 369, "symmetry": "Au", "allowed_in": "infrared", "gruneisen_parameter": 0.46, "slope_cm-1_per_GPa": 3.0, "kinetic_energy_and_motion": "O 91%; bends P₂O₇ groups"}, {"frequency_cm-1": 375, "symmetry": "Ag", "allowed_in": "Raman", "gruneisen_parameter": 0.57, "slope_cm-1_per_GPa": 3.7, "kinetic_energy_and_motion": "O 91%; bends P₂O₇ groups"}, {"frequency_cm-1": 472, "symmetry": "Ag", "allowed_in": "Raman", "gruneisen_parameter": 0.19, "slope_cm-1_per_GPa": 1.6, "kinetic_energy_and_motion": "O 82%, P 17%; bends P₂O₇ groups"}, {"frequency_cm-1": 475, "symmetry": "Au", "allowed_in": "infrared", "gruneisen_parameter": 0.15, "slope_cm-1_per_GPa": 1.3, "kinetic_energy_and_motion": "O 85%; bends P₂O₇ groups"}, {"frequency_cm-1": 491, "symmetry": "Au", "allowed_in": "infrared", "gruneisen_parameter": 0.38, "slope_cm-1_per_GPa": 3.3, "kinetic_energy_and_motion": "O 79%, P 20%; bends P₂O₇ groups"}, {"frequency_cm-1": 492, "symmetry": "Ag", "allowed_in": "Raman", "gruneisen_parameter": 0.29, "slope_cm-1_per_GPa": 2.6, "kinetic_energy_and_motion": "O 81%, P 19%; bends P₂O₇ groups"}, {"frequency_cm-1": 494, "symmetry": "Au", "allowed_in": "infrared", "gruneisen_parameter": 0.24, "slope_cm-1_per_GPa": 2.1, "kinetic_energy_and_motion": "O 84%; bends P₂O₇ groups"}, {"frequency_cm-1": 495, "symmetry": "Ag", "allowed_in": "Raman", "gruneisen_parameter": 0.22, "slope_cm-1_per_GPa": 1.9, "kinetic_energy_and_motion": "O 84%; bends P₂O₇ groups"}, {"frequency_cm-1": 514, "symmetry": "Ag", "allowed_in": "Raman", "gruneisen_parameter": 0.11, "slope_cm-1_per_GPa": 1.0, "kinetic_energy_and_motion": "O 76%, P 24%; bends P₂O₇ groups"}, {"frequency_cm-1": 521, "symmetry": "Au", "allowed_in": "infrared", "gruneisen_parameter": 0.07, "slope_cm-1_per_GPa": 0.6, "kinetic_energy_and_motion": "O 75%, P 25%; bends P₂O₇ groups"}, {"frequency_cm-1": 556, "symmetry": "Au", "allowed_in": "infrared", "gruneisen_parameter": 0.02, "slope_cm-1_per_GPa": 0.2, "kinetic_energy_and_motion": "O 73%, P 25%; bends P₂O₇ groups"}, {"frequency_cm-1": 568, "symmetry": "Ag", "allowed_in": "Raman", "gruneisen_parameter": 0.12, "slope_cm-1_per_GPa": 1.1, "kinetic_energy_and_motion": "O 73%, P 24%; bends P₂O₇ groups"}, {"frequency_cm-1": 573, "symmetry": "Au", "allowed_in": "infrared", "gruneisen_parameter": 0.21, "slope_cm-1_per_GPa": 2.1, "kinetic_energy_and_motion": "O 63%, P 30%; bends P₂O₇ groups"}, {"frequency_cm-1": 579, "symmetry": "Ag", "allowed_in": "Raman", "gruneisen_parameter": 0.25, "slope_cm-1_per_GPa": 2.6, "kinetic_energy_and_motion": "O 63%, P 31%; bends P₂O₇ groups"}, {"frequency_cm-1": 624, "symmetry": "Ag", "allowed_in": "Raman", "gruneisen_parameter": 0.17, "slope_cm-1_per_GPa": 1.9, "kinetic_energy_and_motion": "O 87%; bends P₂O₇ groups"}, {"frequency_cm-1": 624, "symmetry": "Au", "allowed_in": "infrared", "gruneisen_parameter": 0.17, "slope_cm-1_per_GPa": 1.9, "kinetic_energy_and_motion": "O 86%; bends P₂O₇ groups"}, {"frequency_cm-1": 762, "symmetry": "Au", "allowed_in": "infrared", "gruneisen_parameter": 0.22, "slope_cm-1_per_GPa": 3.0, "kinetic_energy_and_motion": "O 55%, P 45%; stretches P–O symmetrically"}, {"frequency_cm-1": 779, "symmetry": "Ag", "allowed_in": "Raman", "gruneisen_parameter": 0.16, "slope_cm-1_per_GPa": 2.1, "kinetic_energy_and_motion": "O 60%, P 40%; stretches P–O symmetrically"}, {"frequency_cm-1": 897, "symmetry": "Au", "allowed_in": "infrared", "gruneisen_parameter": 0.32, "slope_cm-1_per_GPa": 5.1, "kinetic_energy_and_motion": "O 78%, P 22%; stretches P–O antisymmetrically"}, {"frequency_cm-1": 897, "symmetry": "Ag", "allowed_in": "Raman", "gruneisen_parameter": 0.33, "slope_cm-1_per_GPa": 5.3, "kinetic_energy_and_motion": "O 79%, P 21%; stretches P–O antisymmetrically"}, {"frequency_cm-1": 965, "symmetry": "Au", "allowed_in": "infrared", "gruneisen_parameter": 0.25, "slope_cm-1_per_GPa": 4.2, "kinetic_energy_and_motion": "O 85%; stretches P–O"}, {"frequency_cm-1": 968, "symmetry": "Ag", "allowed_in": "Raman", "gruneisen_parameter": 0.25, "slope_cm-1_per_GPa": 4.3, "kinetic_energy_and_motion": "O 93%; stretches P–O"}, {"frequency_cm-1": 990, "symmetry": "Au", "allowed_in": "infrared", "gruneisen_parameter": 0.26, "slope_cm-1_per_GPa": 4.5, "kinetic_energy_and_motion": "O 77%, P 23%; stretches P–O"}, {"frequency_cm-1": 1011, "symmetry": "Ag", "allowed_in": "Raman", "gruneisen_parameter": 0.24, "slope_cm-1_per_GPa": 4.4, "kinetic_energy_and_motion": "O 62%, P 38%; stretches P–O antisymmetrically"}, {"frequency_cm-1": 1023, "symmetry": "Au", "allowed_in": "infrared", "gruneisen_parameter": 0.23, "slope_cm-1_per_GPa": 4.2, "kinetic_energy_and_motion": "O 61%, P 39%; stretches P–O antisymmetrically"}, {"frequency_cm-1": 1026, "symmetry": "Ag", "allowed_in": "Raman", "gruneisen_parameter": 0.25, "slope_cm-1_per_GPa": 4.6, "kinetic_energy_and_motion": "O 62%, P 38%; stretches P–O antisymmetrically"}, {"frequency_cm-1": 1039, "symmetry": "Au", "allowed_in": "infrared", "gruneisen_parameter": 0.19, "slope_cm-1_per_GPa": 3.5, "kinetic_energy_and_motion": "O 67%, P 33%; stretches P–O"}, {"frequency_cm-1": 1046, "symmetry": "Ag", "allowed_in": "Raman", "gruneisen_parameter": 0.22, "slope_cm-1_per_GPa": 4.0, "kinetic_energy_and_motion": "O 71%, P 29%; stretches P–O"}, {"frequency_cm-1": 1131, "symmetry": "Ag", "allowed_in": "Raman", "gruneisen_parameter": 0.23, "slope_cm-1_per_GPa": 4.6, "kinetic_energy_and_motion": "O 58%, P 42%; stretches P–O antisymmetrically"}, {"frequency_cm-1": 1136, "symmetry": "Au", "allowed_in": "infrared", "gruneisen_parameter": 0.19, "slope_cm-1_per_GPa": 3.8, "kinetic_energy_and_motion": "O 57%, P 43%; stretches P–O antisymmetrically"}, {"frequency_cm-1": 1202, "symmetry": "Au", "allowed_in": "infrared", "gruneisen_parameter": 0.27, "slope_cm-1_per_GPa": 5.6, "kinetic_energy_and_motion": "O 58%, P 42%; stretches P–O antisymmetrically"}, {"frequency_cm-1": 1214, "symmetry": "Ag", "allowed_in": "Raman", "gruneisen_parameter": 0.18, "slope_cm-1_per_GPa": 3.8, "kinetic_energy_and_motion": "O 57%, P 43%; stretches P–O antisymmetrically"}], "bulk_modulus_GPa": 57, "percent_change_of_axes_for_1_percent_of_volume": {"a": 0.1, "b": 0.68, "c": 0.26}}, "structure": {"cell": {"a": 5.225, "b": 7.424, "c": 7.598, "alpha": 103.07, "beta": 91.39, "gamma": 95.76}, "sites": [["Ba", "2i", 0.1943, 0.2764, 0.4267], ["Cu", "2i", 0.18, 0.1441, 0.9017], ["P", "2i", 0.2886, 0.6885, 0.902], ["P", "2i", 0.3108, 0.7662, 0.283], ["O", "2i", 0.0874, 0.888, 0.295], ["O", "2i", 0.0911, 0.8326, 0.9163], ["O", "2i", 0.2183, 0.5234, 0.75], ["O", "2i", 0.274, 0.6205, 0.0898], ["O", "2i", 0.2986, 0.6563, 0.4275], ["O", "2i", 0.4279, 0.1189, 0.711], ["O", "2i", 0.4365, 0.2191, 0.1012]], "relaxed_in": "r²SCAN", "starting_structure": "a measured one from the Crystallography Open Database"}, "ground_state": {"method": "r²SCAN", "program": "dft", "energy_above_hull_meV_per_atom": 0, "magnetic_order": "antiferromagnetic"}, "notes_on_the_results": {"notes": ["A separate calculation of its harmonic spectrum, by frozen waves, found no imaginary mode at its own wavevectors.", "The remaining notes are on the crystal's structure and ground state.", "Without a U, the gap in r²SCAN of a compound with moments on an open d shell can be several times too narrow."]}, "run_times": {"this_property": ["r²SCAN relaxation in a fixed cell, 11 runs (44 atoms, 80 k-points, spin-polarised): from 60 s (2 steps) to 2.4 min (6 steps) on 16 vCPUs (AMD EPYC), summing to 17 min.", "r²SCAN finite-difference Γ-point phonons with their ground state, 3 runs (44 atoms, 36 k-points, spin-polarised): 24 to 70 min each on 16 vCPUs, summing to 2.2 h.", "Together these used 40 vCPU-hours."]}}